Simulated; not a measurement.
{"formula": "C8H12N2O6", "space_group": "P2_1/c", "property": "refractive index and optical absorption", "method": {"name": "r²SCAN+rVV10 by independent particles, moved to HSE06's gap, without excitons, local fields, phonons or spin–orbit coupling", "program": "dft", "known_error": "In our tests on three crystals of molecules or rare-gas atoms the refractive index was 6 to 9% too high, partly because their relaxed cells are denser than the measured ones."}, "notes": ["The onsets rest on HSE06's gap, which is too narrow in such crystals, and leave out excitons, which lower a real edge and so take back much of that error, or reverse it. In our two tests, that gap lay 0.3 and 0.4 eV above the measured edge of absorption.", "Coordinates of k are in the reciprocal axes of the conventional cell.", "The remaining notes are on the crystal's structure and ground state.", "In a crystal of molecules, the gap in r²SCAN+rVV10 was typically 35 to 45% narrower than by G₀W₀ in our tests."], "structure": {"cell": {"a": 10.224, "b": 4.522, "c": 13.033, "beta": 123.37}, "sites": [["C", "4e", 0.0721, 0.0656, 0.177], ["C", "4e", 0.2592, 0.1811, 0.133], ["C", "4e", 0.3, 0.1251, 0.5597], ["C", "4e", 0.4203, 0.049, 0.9868], ["H", "4e", 0.05, 0.6188, 0.3612], ["H", "4e", 0.087, 0.6689, 0.667], ["H", "4e", 0.146, 0.1276, 0.2735], ["H", "4e", 0.1985, 0.1053, 0.4657], ["H", "4e", 0.3272, 0.5943, 0.1015], ["H", "4e", 0.458, 0.6779, 0.8674], ["O", "4e", 0.1173, 0.2613, 0.6077], ["O", "4e", 0.297, 0.563, 0.4039], ["O", "4e", 0.3471, -0.0028, 0.2067], ["N", "4e", 0.4329, 0.2642, 0.0618]], "relaxed_in": "r²SCAN+rVV10", "starting_structure": "a measured one from the Crystallography Open Database"}, "values": {"refractive_index_at_long_wavelengths": 1.58, "electronic_permittivity": 2.49, "refractive_index_at_589_nm": 1.59, "refractive_index_at_589_nm_by_polarisation": {"along c": 1.57, "along b": 1.58, "perpendicular to the bc plane": 1.63}, "birefringence_at_long_wavelengths": 0.056, "birefringence_at_589_nm": 0.056, "abbe_number": 51, "onset_of_direct_absorption_at_1_per_μm_eV": 5.13, "onset_above_band_gap_eV": 0.0, "onset_of_direct_absorption_at_10_per_μm_eV": 6.0, "direct_absorption_at_589_nm_per_μm": 0, "efficiency_of_an_ideal_solar_cell_0.5_μm_thick_by_direct_absorption_percent": 0.0}, "ground_state": {"method": "r²SCAN+rVV10", "program": "dft", "energy_above_hull_meV_per_atom": 201, "magnetic_order": "none"}, "notes_on_the_results": {"notes": ["Every transition is moved up by 1.32 eV, which makes the least direct gap 5.13 eV, as in HSE06. That is also its band gap.", "The transition across r²SCAN+rVV10's least direct gap, at a point near k = (0.25, 0, −0.25), is weak: its Kane energy 2|p|²/m is 0.03 eV, as a mean over polarisations. Several states lie at each end, and the Kane energy is summed over those at one end. The first transition at that point whose mean Kane energy is 1 eV or more lies 0.92 eV higher.", "Some polarisation reaches 1 per μm at 5.13 eV, and at 6.30 eV all of them do, a spread of 1.18 eV. The first polarisation lies at 9° from c and the last perpendicular to the bc plane, 81° apart. In between, the strongest absorption falls back to 0.28 per μm, at 5.53 eV.", "Up to 12 eV, the mean ε₂, smoothed by 0.1 eV, has 5 peaks, of which the lowest in energy and the most prominent are 2.3 at 6.1 eV, 1.1 at 6.6 eV, 2.4 at 8.2 eV and 2.7 at 9.6 eV.", "The remaining notes are on the crystal's structure and ground state.", "Its volume ends 8% smaller than in the measured structure from which it began. The calculation leaves out thermal and zero-point expansion."]}, "run_times": {"this_property": ["HSE06 single point with band energies (56 atoms, 12 k-points, bands at 8 k-points): 38 s on 16 vCPUs (Intel Xeon).", "r²SCAN+rVV10 single point with independent-particle optics (56 atoms, 36 k-points, 18-point k-mesh for the optics, 218 bands, k·p interpolation between the k-points): 74 s on 16 vCPUs (Intel Xeon).", "r²SCAN+rVV10 single point with independent-particle optics (56 atoms, 36 k-points, 1 k-point for the optics, 82 empty bands): 18 s on 16 vCPUs (AMD EPYC).", "Together these used 35 vCPU-minutes."]}}